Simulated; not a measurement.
{"formula": "Y2ScAuO", "space_group": "P4/mmm", "property": "plasma frequency and Fermi velocity", "method": {"name": "r²SCAN", "program": "The DFT code and BoltzTraP2 26.3.1", "known_error": "In our tests on 28 metals, its plasma frequencies missed the measured ones by 13% in the median and were mostly too high, most of all in the magnets Fe and FeSn, at 1.7 and 2.6 times the measured."}, "notes": ["BoltzTraP2 interpolated the bands from 498 irreducible k-points. The sums over the Fermi surface are at 300 K, without spin–orbit coupling. The plasma frequency is Drude's, unscreened. All electrons are taken to have one mean free path λ, which isn't calculated. Correlations that make electrons heavier are left out.", "These are the figures of the magnetic order that is given, and can change much with that order."], "caution": "The crystal's structure or ground state is in some doubt; see the notes after the results.", "structure": {"cell": {"a": 4.719, "c": 4.343}, "sites": [["Y", "2e", 0, 0.5, 0.5], ["Sc", "1a", 0, 0, 0], ["Au", "1c", 0.5, 0.5, 0], ["O", "1b", 0, 0, 0.5]], "relaxed_in": "r²SCAN", "starting_structure": "a calculated one from the Alexandria database"}, "values": {"plasma_frequency_eV": 2.84, "rms_fermi_velocity_1e5_m_per_s": 2.68, "resistivity_times_mean_free_path_1e-16_ohm_m2": 18.7, "lowest_plasma_frequency_eV": 2.74, "highest_plasma_frequency_eV": 3.03, "resistivity_times_mean_free_path_along_best_axis_1e-16_ohm_m2": 14.8, "resistivity_times_mean_free_path_along_worst_axis_1e-16_ohm_m2": 21.6, "spin_polarisation_of_current_percent": -1}, "ground_state": {"method": "r²SCAN", "program": "dft", "energy_above_hull_meV_per_atom": 107, "magnetic_order": "ferromagnetic", "kind_of_order_is_decided_in_this_method": false}, "notes_on_the_results": {"notes": ["The plasma frequency is 2.74 eV in the ab plane and 3.03 along c, with a root mean square of 2.84.", "The resistivity times λ is 21.6 × 10⁻¹⁶ Ω m² in the ab plane and 14.8 along c, with a harmonic mean of 18.7.", "The mean plasma frequency is 1.99 eV for the majority spin and 2.02 eV for the minority spin, which add in squares. In these sums the two spins have 0.32 and 0.51 states per eV and atom, with root-mean-square velocities of 3.03 and 2.43 × 10⁵ m/s. With one relaxation time, the current's spin polarisation is 1%, in favour of the minority spin.", "The remaining notes are on the crystal's structure and ground state.", "DFT often gives a metal weak moments that the real one lacks, so this one's may not be real."]}, "run_times": {"this_property": ["r²SCAN single point with band energies (5 atoms, 896 k-points, bands at 84 k-points, spin-polarised): 29 s on 4 vCPUs (Intel Xeon).", "r²SCAN single point with band energies, 4 runs (5 atoms, 896 k-points, spin-polarised): from 8 s (bands at 498 k-points) to 17 s (bands at 320 k-points) on 16 vCPUs, summing to 57 s.", "BoltzTraP2, band interpolation and Boltzmann transport, 3 runs (5 atoms, 10 bands): from 5 s (84 irreducible k-points) to 6 s (498 irreducible k-points) on 4 vCPUs (AMD EPYC), summing to 16 s.", "Together these used 18 vCPU-minutes."]}}